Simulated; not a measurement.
{"material": "monolayer ZrSe₃ on Td-WTe₂", "family": "contacts to monolayer semiconductors", "design": {"channel": "ZrSe3", "contact": "Td-WTe2", "face": null}, "system": "monolayer ZrSe₃ on Td-WTe₂", "channel": "ZrSe₃", "contact": "Td-WTe₂", "contact_structure": "Td, of 1T′ sheets", "contact_face": "(001)", "method": "One unstrained sheet on a slab of the contact, relaxed in r²SCAN+rVV10 by our DFT code, with 0.1 eV of Gaussian smearing, from a structure that the learned potential PET-MAD had chosen and relaxed. The free sheet's HSE06 band edges, with spin–orbit shifts from r²SCAN in VASP, are placed by the electrostatic potential at the sheet's innermost atoms. The values are the cells' weighted mean.", "check_against_measurements": {"summary": "Against published spectra of 18 monolayers on clean conductors (such as those of Bruix et al.), hole barriers were 0.20 eV off (root mean square, and 0.64 at worst), and the change from one channel to another 0.13 eV off, while three monolayer transistors' electron barriers (Xing et al. and Liu et al.) were 0.16 to 0.63 eV under the calculated ones. The change from one contact to another is much less sure: in those spectra it was 0.23 eV off, no better than predicting no change (0.20), and in devices, mostly of thicker flakes that were calculated as one sheet, it was 0.34 eV off against 0.42, a gain that rests on one laboratory's series, with only 5 of 14 large calculated changes measured at half their size or more. One more measured contact gave no result, as its relaxation didn't settle. A later comparison, with one spectrum each of MoSSe, WSSe, PtTe₂, phosphorene, arsenene and PbI₂ (such as that of Sakano et al.), was worse: their hole barriers were 0.38 eV off (0.73 for phosphorene), and a change of channel 0.41 eV, against 0.73 for predicting none. Beyond those, only the dichalcogenides of Mo and W, PtSe₂, InSe and GaSe were compared. The other properties, the metallic compounds and most of the other contacts weren't.", "properties": {"electron barrier": {"bar": "missed, with an error of 0.23 eV in a change of contact in spectra, against 0.20 for predicting no change, though it met the bar in devices and, over all the spectra, for a change of channel", "least_change_taken_as_resolved": "0.45 eV"}, "hole barrier": {"bar": "missed, with an error of 0.23 eV in a change of contact in spectra, against 0.20 for predicting no change, though it met the bar in devices and, over all the spectra, for a change of channel", "least_change_taken_as_resolved": "0.45 eV"}}, "failed": {"a barrier's change between two contacts, against spectra": "an error in a change of 0.23 eV, against a bar of 0.40 and 0.20 for predicting no change, though it beat that against devices"}}, "limits": "This is an ideal, clean and static contact to an undoped sheet, unlike a metal that is evaporated straight onto one. The free sheet's edges are moved rigidly, which leaves out the contact's screening of the gap and the mixing of their states. Barriers read from transistors can be far lower. Only pure Fe, Co and Ni have spin, and no charge density wave is looked for, though a contact's free top layer can relax into one. The sheet can shift one thin slab's work function by up to about 0.3 eV.", "definitions": "The electron barrier is the sheet's conduction edge less the Fermi level, and the hole barrier the Fermi level less its valence edge. The spacing is between the two facing planes of atoms. The work of separation parts the two without letting either relax.", "free_sheet": {"structure": "ZrSe₃ type", "lattice_A": [3.761, 5.448], "ionisation_energy_eV": 5.752, "electron_affinity_eV": 4.528}, "values": {"electron_barrier_eV": 0.371, "hole_barrier_eV": 0.853, "work_function_of_slab_underside_eV": 4.709, "vacuum_level_change_on_adding_sheet_eV": 0.2, "rigid_work_of_separation_J_per_m2": 0.272, "spacing_between_outer_planes_A": 3.439}, "cells": [{"contact_thickness": "2 layers", "contact_strains": [0.0262, 0.0103], "area_A2": 204.91, "weight": 1, "values": {"electron_barrier_eV": 0.371, "hole_barrier_eV": 0.853, "work_function_of_slab_underside_eV": 4.709, "vacuum_level_change_on_adding_sheet_eV": 0.2, "rigid_work_of_separation_J_per_m2": 0.272, "spacing_between_outer_planes_A": 3.439}, "largest_force_eV_per_A": 0.039, "structure_from_learned_potential": {"cell_A": [[-7.522, 10.897, 0.0], [-11.283, -10.897, 0.0], [0.0, 0.0, 35.103]], "symbols": ["Zr", "Zr", "Se", "Se", "Se", "Se", "Se", "Se", "Zr", "Zr", "Se", "Se", "Se", "Se", "Se", "Se", "Zr", "Zr", "Se", "Se", "Se", "Se", "Se", "Se", "Zr", "Zr", "Se", "Se", "Se", "Se", "Se", "Se", "Zr", "Zr", "Se", "Se", "Se", "Se", "Se", "Se", "Zr", "Zr", "Se", "Se", "Se", "Se", "Se", "Se", "Zr", "Zr", "Se", "Se", "Se", "Se", "Se", "Se", "Zr", "Zr", "Se", "Se", "Se", "Se", "Se", "Se", "Zr", "Zr", "Se", "Se", "Se", "Se", "Se", "Se", "Zr", "Zr", "Se", "Se", "Se", "Se", "Se", "Se", "Te", "Te", "Te", "Te", "Te", "Te", "Te", "Te", "Te", "Te", "Te", "Te", "Te", "Te", "Te", "Te", "Te", "Te", "W", "W", "W", "W", "W", "W", "W", "W", "W", "W", "W", "W", "W", "W", "W", "W", "W", "W", "Te", "Te", "Te", "Te", "Te", "Te", "Te", "Te", "Te", "Te", "Te", "Te", "Te", "Te", "Te", "Te", "Te", "Te", "Te", "Te", "Te", "Te", "Te", "Te", "Te", "Te", "Te", "Te", "Te", "Te", "Te", "Te", "Te", "Te", "Te", "Te", "W", "W", "W", "W", "W", "W", "W", "W", "W", "W", "W", "W", "W", "W", "W", "W", "W", "W", "Te", "Te", "Te", "Te", "Te", "Te", "Te", "Te", "Te", "Te", "Te", "Te", "Te", "Te", "Te", "Te", "Te", "Te"], "positions_A": [[-27.657, 3.522, 26.443], [-25.771, 6.262, 23.484], [-27.617, 5.077, 21.839], [-25.78, 4.684, 28.092], [-27.668, 7.424, 21.818], [-25.779, 7.789, 28.075], [-27.656, 6.249, 25.45], [-25.774, 8.975, 24.462], [-23.895, -1.925, 26.442], [-22.033, 0.807, 23.476], [-23.896, -0.374, 21.819], [-22.021, -0.763, 28.091], [-23.917, 1.972, 21.802], [-22.02, 2.339, 28.074], [-23.908, 0.8, 25.445], [-22.011, 3.528, 24.464], [-23.897, 3.522, 26.449], [-22.004, 6.26, 23.5], [-23.86, 5.059, 21.903], [-22.02, 4.684, 28.098], [-23.89, 7.403, 21.81], [-22.011, 7.79, 28.08], [-23.893, 6.251, 25.464], [-22.014, 8.973, 24.465], [-23.896, 8.97, 26.459], [-22.033, 11.683, 23.495], [-23.912, 10.527, 21.828], [-22.016, 10.135, 28.102], [-23.926, 12.872, 21.872], [-22.011, 13.238, 28.074], [-23.905, 11.692, 25.468], [-22.019, 14.418, 24.461], [-20.137, -1.926, 26.448], [-18.271, 0.797, 23.494], [-20.153, -0.382, 21.86], [-18.262, -0.763, 28.098], [-20.147, 1.963, 21.826], [-18.254, 2.341, 28.08], [-20.15, 0.8, 25.459], [-18.252, 3.524, 24.466], [-20.135, 3.522, 26.458], [-18.239, 6.247, 23.493], [-20.117, 5.078, 21.858], [-18.254, 4.686, 28.103], [-20.112, 7.424, 21.854], [-18.245, 7.791, 28.073], [-20.122, 6.247, 25.468], [-18.254, 8.973, 24.46], [-20.131, 8.971, 26.457], [-18.264, 11.688, 23.477], [-20.136, 10.552, 21.789], [-18.249, 10.136, 28.096], [-20.184, 12.896, 21.912], [-18.253, 13.237, 28.066], [-20.135, 11.689, 25.458], [-18.253, 14.42, 24.454], [-16.373, 3.523, 26.458], [-14.481, 6.24, 23.474], [-16.364, 5.099, 21.792], [-14.488, 4.687, 28.096], [-16.356, 7.444, 21.881], [-14.488, 7.79, 28.066], [-16.356, 6.244, 25.458], [-14.49, 8.974, 24.451], [-16.369, 8.972, 26.445], [-14.503, 11.7, 23.461], [-16.364, 10.525, 21.808], [-14.492, 10.136, 28.089], [-16.415, 12.872, 21.829], [-14.496, 13.236, 28.068], [-16.374, 11.693, 25.444], [-14.492, 14.424, 24.454], [-12.611, 3.522, 26.446], [-10.727, 6.248, 23.466], [-12.588, 5.082, 21.796], [-10.731, 4.686, 28.09], [-12.616, 7.429, 21.836], [-10.734, 7.789, 28.068], [-12.602, 6.245, 25.446], [-10.732, 8.974, 24.453], [-0.011, 0.04, 18.387], [-5.469, 4.802, 18.248], [-3.333, -1.228, 18.328], [-8.838, 3.651, 18.334], [-6.757, -2.371, 18.419], [-12.119, 2.459, 18.34], [-10.066, -3.651, 18.291], [-15.452, 1.185, 18.278], [-13.466, -4.77, 18.372], [-16.163, -2.38, 17.761], [-2.727, 2.486, 17.781], [-8.151, 7.278, 17.671], [-6.12, 1.227, 17.694], [-11.555, 6.104, 17.806], [-9.464, 0.045, 17.776], [-7.326, -6.042, 17.704], [-12.759, -1.177, 17.66], [-10.732, -7.222, 17.78], [-17.03, 0.006, 16.374], [-3.494, 4.897, 16.359], [-1.39, -1.15, 16.391], [-7.024, 3.627, 16.351], [-4.928, -2.397, 16.44], [-10.262, 2.445, 16.359], [-8.091, -3.59, 16.392], [-13.52, 1.289, 16.365], [-11.633, -4.831, 16.398], [-11.832, -9.301, 16.199], [-5.88, 6.448, 16.152], [-3.787, 0.408, 16.225], [-9.429, 5.199, 16.185], [-7.34, -0.872, 16.206], [-12.573, 4.051, 16.188], [-10.474, -2.025, 16.177], [-8.585, -8.136, 16.195], [-14.026, -3.27, 16.177], [-6.782, 8.829, 14.807], [-4.705, 2.792, 14.906], [-10.188, 7.662, 14.932], [-8.088, 1.541, 14.823], [-5.936, -4.467, 14.847], [-11.369, 0.356, 14.826], [-9.353, -5.681, 14.925], [-14.775, -0.818, 14.885], [-12.645, -6.908, 14.82], [-9.971, -9.303, 14.211], [-15.356, -4.484, 14.162], [-1.984, 0.386, 14.23], [-7.47, 5.278, 14.273], [-5.356, -0.772, 14.333], [-10.777, 4.011, 14.176], [-8.662, -2.09, 14.188], [-14.154, 2.878, 14.291], [-12.05, -3.201, 14.292], [-16.489, -1.262, 11.111], [-3.117, 3.581, 11.111], [-8.549, 8.424, 11.111], [-6.46, 2.371, 11.111], [-4.37, -3.683, 11.111], [-9.803, 1.16, 11.111], [-7.714, -4.894, 11.111], [-13.146, -0.051, 11.111], [-11.057, -6.104, 11.111], [-11.672, -9.771, 10.484], [-5.821, 5.969, 10.484], [-3.732, -0.085, 10.484], [-9.164, 4.758, 10.484], [-7.075, -1.296, 10.484], [-12.508, 3.547, 10.484], [-10.418, -2.506, 10.484], [-15.851, 2.336, 10.484], [-13.761, -3.717, 10.484], [-7.083, 9.625, 9.154], [-4.994, 3.571, 9.154], [-2.904, -2.482, 9.154], [-8.337, 2.36, 9.154], [-6.247, -3.693, 9.154], [-11.68, 1.15, 9.154], [-9.59, -4.904, 9.154], [-15.023, -0.061, 9.154], [-12.934, -6.115, 9.154], [-15.952, -2.817, 8.954], [-2.58, 2.026, 8.954], [-8.012, 6.869, 8.954], [-5.923, 0.815, 8.954], [-11.356, 5.658, 8.954], [-9.266, -0.396, 8.954], [-7.177, -6.449, 8.954], [-12.609, -1.606, 8.954], [-10.52, -7.66, 8.954], [-17.215, 0.84, 7.604], [-15.125, -5.214, 7.604], [-1.752, -0.371, 7.604], [-7.185, 4.472, 7.604], [-5.096, -1.582, 7.604], [-10.528, 3.261, 7.604], [-8.439, -2.793, 7.604], [-13.871, 2.05, 7.604], [-11.782, -4.003, 7.604], [-6.545, 8.065, 7.0], [-4.455, 2.011, 7.0], [-9.888, 6.854, 7.0], [-7.798, 0.8, 7.0], [-5.709, -5.253, 7.0], [-11.142, -0.41, 7.0], [-9.052, -6.464, 7.0], [-14.485, -1.621, 7.0], [-12.395, -7.675, 7.0]]}, "structure_after_dft": {"cell_A": [[-7.522, 10.897, 0.0], [-11.283, -10.897, 0.0], [0.0, 0.0, 35.103]], "symbols": ["Zr", "Zr", "Se", "Se", "Se", "Se", "Se", "Se", "Zr", "Zr", "Se", "Se", "Se", "Se", "Se", "Se", "Zr", "Zr", "Se", "Se", "Se", "Se", "Se", "Se", "Zr", "Zr", "Se", "Se", "Se", "Se", "Se", "Se", "Zr", "Zr", "Se", "Se", "Se", "Se", "Se", "Se", "Zr", "Zr", "Se", "Se", "Se", "Se", "Se", "Se", "Zr", "Zr", "Se", "Se", "Se", "Se", "Se", "Se", "Zr", "Zr", "Se", "Se", "Se", "Se", "Se", "Se", "Zr", "Zr", "Se", "Se", "Se", "Se", "Se", "Se", "Zr", "Zr", "Se", "Se", "Se", "Se", "Se", "Se", "Te", "Te", "Te", "Te", "Te", "Te", "Te", "Te", "Te", "Te", "Te", "Te", "Te", "Te", "Te", "Te", "Te", "Te", "W", "W", "W", "W", "W", "W", "W", "W", "W", "W", "W", "W", "W", "W", "W", "W", "W", "W", "Te", "Te", "Te", "Te", "Te", "Te", "Te", "Te", "Te", "Te", "Te", "Te", "Te", "Te", "Te", "Te", "Te", "Te", "Te", "Te", "Te", "Te", "Te", "Te", "Te", "Te", "Te", "Te", "Te", "Te", "Te", "Te", "Te", "Te", "Te", "Te", "W", "W", "W", "W", "W", "W", "W", "W", "W", "W", "W", "W", "W", "W", "W", "W", "W", "W", "Te", "Te", "Te", "Te", "Te", "Te", "Te", "Te", "Te", "Te", "Te", "Te", "Te", "Te", "Te", "Te", "Te", "Te"], "positions_A": [[-27.658, 3.524, 26.323], [-25.769, 6.265, 23.389], [-27.621, 5.066, 21.768], [-25.778, 4.697, 27.955], [-27.653, 7.42, 21.718], [-25.786, 7.798, 27.962], [-27.66, 6.251, 25.361], [-25.772, 8.974, 24.347], [-23.896, -1.923, 26.314], [-22.032, 0.813, 23.367], [-23.914, -0.385, 21.75], [-22.022, -0.749, 27.95], [-23.907, 1.97, 21.686], [-22.022, 2.347, 27.961], [-23.908, 0.804, 25.349], [-22.01, 3.527, 24.348], [-23.898, 3.524, 26.326], [-22.0, 6.265, 23.406], [-23.868, 5.039, 21.866], [-22.02, 4.696, 27.962], [-23.879, 7.39, 21.703], [-22.014, 7.798, 27.97], [-23.894, 6.256, 25.38], [-22.017, 8.972, 24.353], [-23.898, 8.972, 26.343], [-22.032, 11.677, 23.405], [-23.92, 10.527, 21.742], [-22.015, 10.147, 27.97], [-23.91, 12.883, 21.808], [-22.012, 13.248, 27.962], [-23.91, 11.693, 25.383], [-22.022, 14.416, 24.348], [-20.14, -1.924, 26.324], [-18.272, 0.797, 23.395], [-20.161, -0.397, 21.794], [-18.264, -0.75, 27.962], [-20.127, 1.958, 21.714], [-18.256, 2.35, 27.968], [-20.155, 0.804, 25.367], [-18.255, 3.524, 24.351], [-20.135, 3.524, 26.338], [-18.236, 6.246, 23.392], [-20.131, 5.071, 21.786], [-18.254, 4.699, 27.968], [-20.106, 7.428, 21.764], [-18.244, 7.799, 27.959], [-20.12, 6.249, 25.382], [-18.259, 8.97, 24.345], [-20.133, 8.972, 26.34], [-18.263, 11.684, 23.381], [-20.15, 10.55, 21.702], [-18.245, 10.147, 27.959], [-20.175, 12.902, 21.853], [-18.254, 13.246, 27.955], [-20.136, 11.688, 25.375], [-18.254, 14.418, 24.339], [-16.375, 3.524, 26.337], [-14.474, 6.232, 23.366], [-16.383, 5.094, 21.696], [-14.488, 4.701, 27.96], [-16.341, 7.448, 21.805], [-14.488, 7.799, 27.948], [-16.354, 6.242, 25.364], [-14.492, 8.971, 24.331], [-16.369, 8.972, 26.32], [-14.505, 11.704, 23.356], [-16.38, 10.517, 21.726], [-14.49, 10.148, 27.948], [-16.411, 12.872, 21.734], [-14.496, 13.244, 27.954], [-16.373, 11.695, 25.354], [-14.495, 14.423, 24.34], [-12.612, 3.524, 26.326], [-10.723, 6.244, 23.362], [-12.597, 5.072, 21.697], [-10.731, 4.699, 27.954], [-12.595, 7.426, 21.739], [-10.737, 7.798, 27.95], [-12.603, 6.246, 25.351], [-10.732, 8.974, 24.332], [0.005, 0.017, 18.33], [-5.471, 4.857, 18.287], [-3.353, -1.198, 18.354], [-8.799, 3.64, 18.286], [-6.723, -2.396, 18.351], [-12.123, 2.433, 18.291], [-10.08, -3.61, 18.324], [-15.455, 1.217, 18.306], [-13.426, -4.82, 18.295], [-16.112, -2.364, 17.69], [-2.749, 2.486, 17.726], [-8.166, 7.314, 17.71], [-6.099, 1.273, 17.721], [-11.51, 6.103, 17.726], [-9.441, 0.062, 17.698], [-7.333, -5.998, 17.736], [-12.78, -1.155, 17.692], [-10.685, -7.204, 17.732], [-16.934, 0.046, 16.366], [-3.584, 4.877, 16.35], [-1.479, -1.168, 16.396], [-6.92, 3.667, 16.345], [-4.824, -2.378, 16.408], [-10.255, 2.46, 16.34], [-8.173, -3.591, 16.398], [-13.591, 1.252, 16.349], [-11.519, -4.804, 16.371], [-11.826, -9.309, 16.18], [-5.98, 6.43, 16.138], [-3.892, 0.37, 16.192], [-9.322, 5.219, 16.147], [-7.233, -0.841, 16.178], [-12.664, 4.011, 16.157], [-10.585, -2.054, 16.156], [-8.48, -8.094, 16.171], [-13.922, -3.258, 16.135], [-6.813, 8.846, 14.853], [-4.713, 2.761, 14.848], [-10.154, 7.635, 14.869], [-8.054, 1.554, 14.837], [-5.973, -4.473, 14.878], [-11.4, 0.351, 14.831], [-9.31, -5.692, 14.868], [-14.746, -0.847, 14.832], [-12.655, -6.915, 14.857], [-9.95, -9.275, 14.222], [-15.378, -4.449, 14.188], [-2.008, 0.396, 14.239], [-7.442, 5.243, 14.192], [-5.34, -0.825, 14.239], [-10.788, 4.043, 14.196], [-8.681, -2.036, 14.225], [-14.131, 2.833, 14.207], [-12.026, -3.247, 14.199], [-16.489, -1.262, 11.288], [-3.117, 3.581, 11.288], [-8.549, 8.424, 11.288], [-6.46, 2.371, 11.288], [-4.37, -3.683, 11.288], [-9.803, 1.16, 11.288], [-7.714, -4.894, 11.288], [-13.146, -0.051, 11.288], [-11.057, -6.104, 11.288], [-11.672, -9.771, 10.65], [-5.821, 5.969, 10.65], [-3.732, -0.085, 10.65], [-9.164, 4.758, 10.65], [-7.075, -1.296, 10.65], [-12.508, 3.547, 10.65], [-10.418, -2.506, 10.65], [-15.851, 2.336, 10.65], [-13.761, -3.717, 10.65], [-7.083, 9.625, 9.34], [-4.994, 3.571, 9.34], [-2.904, -2.482, 9.34], [-8.337, 2.36, 9.34], [-6.247, -3.693, 9.34], [-11.68, 1.15, 9.34], [-9.59, -4.904, 9.34], [-15.023, -0.061, 9.34], [-12.934, -6.115, 9.34], [-15.952, -2.817, 9.129], [-2.58, 2.026, 9.129], [-8.012, 6.869, 9.129], [-5.923, 0.815, 9.129], [-11.356, 5.658, 9.129], [-9.266, -0.396, 9.129], [-7.177, -6.449, 9.129], [-12.609, -1.606, 9.129], [-10.52, -7.66, 9.129], [-17.215, 0.84, 7.79], [-15.125, -5.214, 7.79], [-1.752, -0.371, 7.79], [-7.185, 4.472, 7.79], [-5.096, -1.582, 7.79], [-10.528, 3.261, 7.79], [-8.439, -2.793, 7.79], [-13.871, 2.05, 7.79], [-11.782, -4.003, 7.79], [-6.545, 8.065, 7.184], [-4.455, 2.011, 7.184], [-9.888, 6.854, 7.184], [-7.798, 0.8, 7.184], [-5.709, -5.253, 7.184], [-11.142, -0.41, 7.184], [-9.052, -6.464, 7.184], [-14.485, -1.621, 7.184], [-12.395, -7.675, 7.184]]}}], "run_times": ["starting structure from the learned potential PET-MAD (188 atoms): 105 s on 16 vCPUs (AMD EPYC).", "r²SCAN+rVV10 relaxation in our DFT code (188 atoms): 4,293 s on 60 vCPUs (AMD EPYC).", "r²SCAN+rVV10 single point in our DFT code (188 atoms): 1,191 s on 60 vCPUs (AMD EPYC).", "r²SCAN+rVV10 single points on the whole and its two parts in our DFT code (188 atoms): 1,339 s on 60 vCPUs (AMD EPYC)."]}